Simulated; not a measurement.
{"film": "amorphous InGaZnO₄ of low density (5.24 g/cm³)", "defect": "an oxygen vacancy", "series": "Oxygen vacancies in amorphous InGaZnO₄ of low density (5.24 g/cm³), from site to site", "method": "Plane-wave PAW DFT in our DFT code, at the one k-point (¼, ¼, ¼) and at the film's own fixed lattice. r²SCAN found the structures, with the middle of a smooth cutoff at 330 eV in the searches and then at 540 eV. HSE06, DD-PBE0 and HISS are single points at those structures, at 510 eV. DD-PBE0 has 1/ε∞ = 0.307 of exact exchange, by the film's calculated ε∞, and HISS is a double range-separated hybrid. An even number of electrons was relaxed without spin, and then tested for a lower magnetic state in r²SCAN, but in the hybrids only at saddles with a narrow gap. \"HSE06, relaxed\" is no single point, but has each structure converged again in HSE06. At each charge DFT relaxed starting structures about the site, and for a full shell that stayed there a learned potential proposed more. The lowest form at the site was taken, which needn't be the lowest in the cell. Where hops were searched, it then settled, step by step, into any lower minimum that it reaches with its electrons kept, either over less than 0.2 eV or, if that minimum is no hop away, by a way no higher than its lowest hop. Values are for the settled form unless they say otherwise. A vacancy lies at that O site of the perfect film which is left over when all O are matched to those by the least movement, so it can move while trapped electrons stay on some of the same metals. An ionised one often settles at another site, and its main level then includes that move. Annealing, which wasn't done, would let an ionised one find lower sites and the glass close up further about it, and so raise its levels. A formation energy has the Fermi level at the conduction edge, counts O from ½O₂ and H from ½H₂ at rest, and has Kumagai and Oba's correction for a charge's images. A level (q/q′) is the Fermi level at which those charges tie. Levels are counted from the same method's conduction edge in the perfect cell, with its atoms at rest, so a negative one is in the gap and a positive one in the band. That edge is at Γ, from a 2×2×2 mesh. Electrons that spread over more than a quarter of the atoms are the band's, and give no value. Atoms' shares and charges, lengths and harmonic wavenumbers are r²SCAN's. A free energy adds the ideal gas and three modes for each atom that comes or goes, and no other change in the film's vibrations or edges. To see whether the glass itself had relaxed, each full shell's form was undone, with any missing O put back in the best of up to 25 holes. A form one hop away wasn't, and may include such a gain. It's the end of one of the lowest few hops, and others may end lower. In, Ga and Zn count as bonded to O within 2.65, 2.35 and 2.5 Å, and to H within 2.45, 2.2 and 2.25. A bond to O is broken or made if it passes that by 0.15 Å on both sides. Coordinates are in Å from the O, the vacant site, the H or the middle of two H.", "film's_making": "The film is modelled by 8 cubic, periodic and stoichiometric cells of 168 atoms, with no surface and no hydrogen of their own. A learned potential cooled each from a melt, at 10 K/ps from 1,900 to 700 K, in a swollen box that it then released, which left it less dense, with wider voids. r²SCAN relaxed the cells to zero pressure, though a cube keeps a shear stress of about 1 GPa, and aged them: it put a vacancy (neutral, and +2) or a proton at each O, or a hydride beside each metal atom, relaxed, undid that and relaxed again, and kept any form that was over 0.04 eV lower with no O–O or metal–metal bond. A wider search can still find lower ones. A sputtered or ALD film isn't made so, and its structure may differ.", "known_errors": "At 34 sites r²SCAN's search was repeated with twice the effort and another seed. Of their 60 forms, 49 kept their energy within 0.05 eV. Seven came out lower, by up to 0.4 eV (about 30% of r²SCAN's gap), and four higher, by up to 0.75. Forms in five compositions were relaxed again in cells eight times as large, in r²SCAN at the lower cutoff and with no new search. Some bare vacancies then gave their electrons to the band, and fell by 0.4 to 1.5 eV (30% of r²SCAN's gap or more), so the small cell can hold forms that a film wouldn't. They were all three neutral ones whose filled level lay within 0.3 eV of the conduction edge, three of 13 from there to 0.7, and seven of nine at +1 within 0.6, but none of 13 deeper forms. With electrons kept at the defect, 39 levels moved by 0.05 eV (root mean square; 4% of that gap), and 81 formation energies by 0.06, but 20 others, in which more than five atoms move over 0.5 Å, by 0.18 (15%). At the same structures, 16 r²SCAN levels differed in VASP by 0.04 eV, and 40 formation energies by 0.07 (root mean squares; 3 and 5% of the gap). From each method's conduction edge, 29 levels lay on average 0.57 eV higher in r²SCAN than in the RPA with G₀W₀'s edge, and 0.40 higher in HSE06 (19 and 14% of G₀W₀'s gap). DD-PBE0's and HISS's differed from the RPA's by 2 and 5% of it (root mean squares), though their gaps are 17% wider. Where the ionised vacancy barely stays at its site, how far it settles depends on the search. ", "lab_check": "We found no measured thermodynamic level or formation energy of this defect in an amorphous film, so those and their trends with composition are unchecked. In crystalline ZnO, each method makes the vacancy deep, with no stable +1 charge, as is observed. Its filled level's depth there was 32% (1.0 eV) less than its absorption peak's energy in HSE06, which misses our bar of 0.8 eV, and 9 to 11% less in DD-PBE0 and HISS. With no bar set, 53 neutral vacancies' filled levels in amorphous InGaZnO₄ were compared with the mean optical depths of states in two sorts of transistor, which were put down to vacancies only by comparison with DFT. On average HSE06's were 17 and 31% too shallow, DD-PBE0's 36 and 13% too deep, and HISS's within 15%. HSE06's gap of amorphous InGaZnO₄ is 21% under measured ones, and DD-PBE0's and HISS's are 8 to 9% over.", "cell": {"atoms": "In24 Ga24 Zn24 O96", "side_Å": 13.43, "film's_density_g/cm³": 5.24}, "site": "cell 1, site 128 (GaZn2), an O that was chosen at random, apart from its cell's others", "that_O_in_the_perfect_film": {"its_metals_(and_how_many_O_each_has)": "Ga at 1.82 Å (4 O), Zn at 1.87 Å (4 O), Zn at 1.88 Å (4 O)", "Bader_charge_e": -1.3, "electron's_potential_energy_over_the_mean_at_O_eV": 0.37, "atoms_within_3.5_Å_xyz": "O 0.00 0.00 0.00; Ga -0.47 1.56 0.81; Zn -0.22 0.03 -1.86; Zn 0.55 -1.43 1.08; O -1.39 2.37 -0.57; O 0.01 -1.89 -2.22; O 1.10 2.39 1.29; O -0.03 -0.97 2.96; O -1.57 1.55 2.27; O -0.17 -3.23 0.69; O 2.39 -2.10 1.23; O 1.97 0.25 -2.80; Zn -1.02 -3.09 -1.16"}, "cell's_gap_eV": {"r²SCAN": 1.5, "DD-PBE0": 3.92, "HISS": 3.55}, "calculated_static_permittivity_in_the_correction": 10.0, "charges": [{"charge": "+2", "starting_structures": "27, of which 11 went to another place or bonding", "has_settled_at_another_O_site": {"its_metals_(and_how_many_O_each_has)": "Ga at 1.85 Å (4 O), Ga at 1.88 Å (5 O), In at 2.20 Å (6 O)", "Bader_charge_e": -1.33, "electron's_potential_energy_over_the_mean_at_O_eV": 0.5}, "from_the_chosen_site_Å": 2.81, "film's_change": {"furthest_move": "O by 2.72 Å", "move_over_0.5_Å": "5 O, 1 Ga, 1 Zn and 1 In", "bonds_broken": "3 In–O, 1 Ga–O and 2 Zn–O", "bonds_made": "1 In–O, 1 Ga–O and 3 Zn–O"}, "atoms_within_3.5_Å_xyz": "O -1.63 0.38 -0.09; Ga -0.57 1.82 0.42; O 1.22 1.90 -0.03; In -1.41 -0.05 -2.15; O 1.39 -2.22 0.66; Zn 1.29 -2.14 -1.19; O 0.26 -1.28 -2.45; Ga 1.29 -1.27 2.18; O 0.03 1.56 -2.43; O -0.32 -0.80 2.86; O -0.69 2.15 2.21; Ga -3.08 -0.51 0.72; Ga 1.91 1.79 -1.87; O 2.60 -0.04 2.23; Zn 2.90 1.53 1.03", "of_which_the_images'_correction_in_r²SCAN_eV": 0.43, "a_lower_form_one_hop_away": {"hop": "the vacancy moves", "barrier_in_r²SCAN_eV": 0.98}}, {"charge": "+1", "starting_structures": "4, of which 2 gave electrons to the conduction band", "trapped_electrons": {"of_the_highest_filled_level": "Zn with 3 O has 23% (and gains 0.29 e), Ga with 3 O has 20% (and gains 0.39 e)", "closest_of_those_metals": "Zn–Ga at 2.77 Å, against 3.17 in the perfect film"}, "film's_change": {"furthest_move": "O by 1.06 Å", "move_over_0.5_Å": "2 O", "bonds_broken": "1 Ga–O and 1 Zn–O", "bonds_made": "1 Zn–O"}, "trapped_electrons'_Kohn–Sham_level_eV": {"r²SCAN": -0.61, "HSE06": -1.18, "DD-PBE0": -2.28, "HISS": -1.76, "HSE06, relaxed": -1.22}, "of_which_the_images'_correction_in_r²SCAN_eV": 0.14}, {"charge": "0", "starting_structures": "26, of which 4 gave electrons to the conduction band", "trapped_electrons": {"of_the_highest_filled_level": "Zn with 2 O has 15% (and gains 0.42 e), Zn with 3 O has 12% (and gains 0.33 e), Ga with 3 O has 12% (and gains 0.54 e)", "closest_of_those_metals": "Zn–Ga at 2.55 Å, against 3.09 in the perfect film"}, "film's_change": {"furthest_move": "Zn by 0.47 Å"}, "atoms_within_3.5_Å_xyz": "Zn -0.21 0.02 -1.38; Zn 0.43 -1.21 0.91; Ga -0.44 1.36 0.77; O 0.09 -1.80 -1.99; O -1.39 2.33 -0.51; O 1.10 2.29 1.21; O -0.04 -0.96 2.88; O -1.54 1.51 2.25; O -0.20 -3.11 0.71; O -1.00 0.85 -2.92; O 2.29 -1.97 1.10; Zn -1.03 -3.11 -1.15; O 2.04 0.31 -2.81", "trapped_electrons'_Kohn–Sham_level_eV": {"r²SCAN": -1.19, "HSE06": -1.94, "DD-PBE0": -3.06, "HISS": -2.55, "HSE06, relaxed": -1.89}}], "notes": ["At charge +2, a plain relaxation, as the O left it, took the vacancy to another site, and lower than its form at the chosen site settled, so it settled from there instead.", "In DD-PBE0, the other charge is the stable one after that hop."], "note_on_the_runs": "A run of rough relaxations has up to four, with the time of all and the steps of the longest.", "run_times": ["rough r²SCAN relaxations of a search, in our DFT code, 33 runs (167 to 168 atoms): 51 to 767 s each on 8 vCPUs (AMD EPYC, Intel Xeon).", "relaxations with a learned potential, and not DFT, 2 runs (167 atoms): 6 to 7 s each on one shared H100.", "r²SCAN relaxation and single point, in our DFT code, 5 runs (167 to 168 atoms): 211 to 700 s each on 8 vCPUs (AMD EPYC).", "single points in HSE06, DD-PBE0, HISS, with the search for lower states, in our DFT code (167 atoms): 43 s on one H100.", "HSE06 relaxation and single point, in our DFT code, 2 runs (167 to 168 atoms): 22 to 24 s each on one H100.", "rough r²SCAN relaxations of a search, in our DFT code, 8 runs (167 to 168 atoms): 184 to 1,506 s each on 4 vCPUs (AMD EPYC, Intel Xeon).", "single points in HSE06, DD-PBE0, HISS, with the search for lower states, in our DFT code, 4 runs (167 to 168 atoms): 43 to 162 s each on one H200.", "HSE06 relaxation and single point, in our DFT code, 3 runs (167 atoms): 22 to 65 s each on one H200.", "the molecule O₂ in each method, in our DFT code (2 atoms): 46 s on one H200.", "r²SCAN force constants by finite differences, in our DFT code (168 atoms): 333 s on 8 vCPUs (AMD EPYC).", "r²SCAN relaxation and single point, in our DFT code (168 atoms): 16 s on one H200.", "single points in r²SCAN, HSE06, DD-PBE0, HISS, with the search for lower states, in our DFT code (168 atoms): 133 s on one H200.", "single points in HSE06, with the search for lower states, in our DFT code (168 atoms): 43 s on one H200."]}